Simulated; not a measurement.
{"formula": "MnCo3Ga4", "space_group": "P4/mmm", "property": "surface energy and work function", "of": {"face": "(1 0 4)", "termination": "MnCo3Ga4, with MnCo3Ga4 at 2.05 Å beneath it as cut"}, "method": {"name": "r²SCAN on a slab", "program": "dft", "known_error": "In our r²SCAN tests on four faces of Fe and Ni, work functions were 0.25 to 1.0 eV too low, and Fe's mean surface energy matched measurement; other magnets' are untested."}, "notes": ["The slab was started in the crystal's magnetic order, and no other was tried at the face.", "The surface stress is rough: in our test on one face of a metal, it went from 0.8 to 1.9 N/m with the mesh and the thickness.", "The moments are sizes, for each element's outermost atoms, however deep those lie. Each is within a sphere whose radius is about 0.4 of its atom's shortest bond, so a change in that bond at the face changes the value by that alone.", "The cut breaks 25.3 Co–Ga (2.46 to 2.48 Å), 14.8 Ga–Ga (2.79 to 2.89 Å), 10.5 Co–Co (2.82 to 2.89 Å), 8.4 Mn–Ga (2.63 Å), 4.2 Mn–Co (3.03 Å) and 2.1 Mn–Mn (2.89 Å) bonds per nm², for the two new faces together.", "The slab is bare and stoichiometric. A learned potential (PET-OMat) chose its cut and starting positions, from which r²SCAN relaxed it. A reconstruction may have been missed, and no other thickness was tried.", "The remaining notes are on the crystal's structure and ground state.", "r²SCAN puts the magnetic metals Cr, Fe and Co too low in energy beside many of their compounds, so one that has been made can seem unstable, most of all where that element is among its competing phases.", "r²SCAN can give a metal moments that are too large, or that the real one lacks, and can choose the wrong order."], "values": {"surface_energy_J_per_m2": 1.43, "work_function_eV": 4.58, "tensile_surface_stress_averaged_over_directions_N_per_m": 2.4, "outer_atoms_move_out_from_slab_middle_A": {"Ga": {"least": 0.08, "greatest": 0.28}, "Co": -0.04, "Mn": 0.11}, "moment_within_spheres_of_topmost_atoms_μB": {"Co": 1.36, "Mn": 3.87}, "their_moment_within_spheres_in_the_crystal_μB": {"Co": 0.77, "Mn": 3.19}}, "structure": {"cell": {"a": 2.887, "c": 11.696}, "sites": [["Mn", "1a", 0, 0, 0], ["Co", "1b", 0, 0, 0.5], ["Co", "2g", 0, 0, 0.2593], ["Ga", "2h", 0.5, 0.5, 0.1417], ["Ga", "2h", 0.5, 0.5, 0.3801]], "relaxed_in": "r²SCAN", "starting_structure": "a calculated one from the Alexandria database", "slab": {"atoms": 48, "thickness_A": 12.3, "surface_cell": {"a": 2.89, "b": 16.44, "gamma": 90.0}}}, "ground_state": {"method": "r²SCAN", "program": "dft", "energy_above_hull_meV_per_atom": 39, "magnetic_order": "ferrimagnetic"}, "run_times": {"this_property": ["The learned potential PET-OMat, first guess at the structure, which DFT may not use (8 atoms): 10 s on 4 vCPUs (AMD EPYC).", "The learned potential PET-OMat, screening and relaxations of candidate slabs, 3 runs (at most 96 atoms): from 18 s (1 face) to 2.6 min (15 faces) on 16 vCPUs, summing to 3.3 min.", "r²SCAN relaxation in a fixed cell, 5 runs (spin-polarised, cell with vacuum): from 15 s (8 atoms, 169 k-points, 4 steps) to 4.1 min (48 atoms, 39 k-points, 6 steps) on 16 vCPUs (Intel Xeon), summing to 11 min.", "r²SCAN single point, 3 runs (spin-polarised): from 3 s (8 atoms, 2,166 k-points) to 10 s (48 atoms, 76 k-points, cell with vacuum) on one H100 GPU, summing to 18 s.", "r²SCAN single point, 2 runs (8 atoms, spin-polarised): 48 s (361 k-points, cell with vacuum) and 2.6 min (2,432 k-points) on 4 vCPUs (Intel Xeon).", "r²SCAN single point, 4 runs (spin-polarised): from 30 s (8 atoms, 2,185 k-points) to 4.0 min (32 atoms, 95 k-points, cell with vacuum) on 16 vCPUs (Intel Xeon), summing to 8.2 min.", "Together these used 6.2 vCPU-hours and 18 s of an H100.", "These runs were for 5 cuts of its faces together."]}}